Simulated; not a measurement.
{"step": "Mo(C6H6)2* → Mo(cyclo[CCHCHCHCHCH])(C6H6)* + H*", "covered_by": "NH*, 16 in the cell, or 9.1 a nm²", "abbreviations": {"C6H6": "benzene, C6H6"}, "face": "Mo(110)", "about": "Part of a network of reactions for the thermal atomic layer deposition of Mo on itself. The slab was cut from the crystal at rev-vdW-DF2's lattice (a = 3.149 Å), and is 6.7 Å thick, with its lowest 50% of atoms held. In rev-vdW-DF2's tests of this slab with Cl, CO and an adatom, a finer k-mesh than the energies' moved an energy of adsorption by up to 0.03 eV (1.5%), a wider cell (where the site was the same) by 0.02 eV (0.8%), and more held layers by 0.02 eV (0.9%), where the percentages are of those energies' mean size. ", "method": "Plane-wave PAW DFT in our DFT code. rev-vdW-DF2 made the structures and vibrations, from starts that learned potentials proposed, and r²SCAN+rVV10, optB88-vdW and RPBE are single points on those structures. optB88-vdW is close kin to rev-vdW-DF2, so their agreement shows little. RPBE has no dispersion, so it binds large fragments too weakly, to the slab and to each other. A star marks what is adsorbed. Energies are electronic, with no zero-point energy unless they say so. PET-MAD ran with D3 dispersion. The slab is Mo100, with its lowest 50 atoms held, in a cell of 1.75 nm² by 27.5 Å, with a dipole correction. Its k-mesh is 2×2 shifted for structures and 3×3 for energies, which are extrapolated from a Gaussian smearing of 0.2 eV. Each energy had a search for lower electronic states. rev-vdW-DF2's also tested for a magnet, and the other methods have spin only where it found one. In a bond or a structure the slab's atoms are marked (s) and the layer's (l), and z is from the slab's highest atom under the layer alone. Atoms count as bonded within 1.22 times the sum of their covalent radii plus 0.1 Å, and hollows of different stacking aren't told apart. Wavenumbers are with the slab held still, so by the reduced mass the stretch of a bond to one of its atoms is too low, by up to about half where that atom is much the lighter. The layer is held still too, so the stretch of a heavy atom's bond to one of its light atoms can be several times too low. The layer's copies are spectators, and whatever the equation names is added to them. Every structure has that same count, which stay whole on the slab but are arranged anew, and its energy is taken against the layer alone, as its own search arranged it, which needn't be the lowest way. What is added can squeeze the spectators into the rest of a small cell, which can cost more than on a wide face at this coverage. Only a metal atom that is added, bare or in a complex, may bond to spectators, and not if one of its ligands is their like. Any other bond to one counts as another species, and so as another step. Whether such a layer would form, or last at a process's temperature, isn't tested here. Each reactant and product is at its lowest found, in a cell of its own with the whole layer. But Mo(C6H6)2* was sought by landing the free molecule, so a lower form may lie behind a barrier. A path may pass through such a form, and the values still count from the given one.", "the_layer_alone_in_rev-vdW-DF2": {"copies_by_their_bonds": {"N to 3 Mo": 11, "N to 4 Mo": 5}}, "search": "The learned potential PET-MAD began 18 scans and 40 guesses with the bonds half made, tried tops in 112 further arrangements of the spectators, and refined the lowest. DFT tried 3 of its lowest paths, and a lower one may exist. Moves between sites, of the spectators too, are taken to be faster than the step.", "known_errors": ["Against 15 barriers of small molecules on Ru, Rh, Ir and NiAl, derived from measurements (three are those of functionals that match molecular beams, one of them RPBE), the mean absolute error was 0.41 eV (46% of the mean size) in rev-vdW-DF2, 0.50 (55%) in r²SCAN+rVV10, 0.35 (39%) in optB88-vdW and 0.16 (18%) in RPBE. On average rev-vdW-DF2 put the 7 from the gas 0.56 eV (77%) too low, the 5 splittings on the surface 0.29 eV (31%) too low and the 3 recombinations 0.28 eV (22%) too high. In rev-vdW-DF2, 29 differences between them of over 0.2 eV (0.87 on average) were 58% off, and 86% had the right sign. So rev-vdW-DF2 missed our pass mark (0.2 eV and 25%, with differences under 50% off and 85% right in sign). RPBE met it. Trends between faces are barely tested. No measured case had a halogen, a precursor or a large ligand, or was on Mo or a silicide.", "In all 26 whole reactions that were checked against tabulated enthalpies (of metal halides, carbonyls and RuO₄), all four methods put the way from the gaseous precursor to the film too far uphill, by a mean 1.6 to 1.9 eV a molecule (47% to 57% of the mean size). Their spread doesn't show this error, and how it's shared among the steps is unknown.", "That check is of clean faces. Among spectators only two values were checked, water's binding among O on Ru and CO's barrier to burning among O on Rh (with 0.44 of a layer, against the measured 0.5), and the mean absolute error was 0.18 eV (20% of the mean size) in rev-vdW-DF2, 0.33 (37%) in r²SCAN+rVV10, 0.18 (21%) in optB88-vdW and 0.27 (30%) in RPBE. These are too few for a pass.", "A lower arrangement may exist. A fragment that is no step's reactant has seldom had such a start.", "Of 161 random states and tops on covered faces, a search twice as long from another seed found one lower by over 0.1 eV for 29 (18%), by 1.12 eV at most, and only a higher one for 25. It found one for 1 of the 2 that had none.", "In 14 random cases with no spin in the narrower cells, VASP's r²SCAN+rVV10 gave the saddles' heights over their two ends within 0.008 eV of this program's on average (1.0% of their mean size), and 0.04 eV at worst."], "outcome": "The top is a saddle that was converged on DFT's forces, with a negative curvature along its mode. DFT relaxations from its two sides gave the structures before and after it. Those could stop at 0.05 eV/Å, so either may be a shelf and no true minimum.", "top_above_the_reactants_eV": {"covered": {"rev-vdW-DF2": 0.72, "r²SCAN+rVV10": 1.04, "optB88-vdW": 0.78, "RPBE": 0.96, "range": "0.32 eV, 37% of their mean size (0.32 eV without RPBE)"}, "clean": {"rev-vdW-DF2": 0.67, "r²SCAN+rVV10": 0.72, "optB88-vdW": 0.69, "RPBE": 0.71}}, "top_above_the_free_molecule_eV": {"covered": {"r²SCAN+rVV10": -0.65, "optB88-vdW": -0.33, "RPBE": 1.78, "signs": "differ, but only by RPBE's"}, "clean": {"rev-vdW-DF2": -1.34, "r²SCAN+rVV10": -1.53, "optB88-vdW": -1.17, "RPBE": 0.57}}, "rise_of_the_top_from_the_clean_face_eV": {"r²SCAN+rVV10": 0.88, "optB88-vdW": 0.84, "RPBE": 1.21, "signs": "agree"}, "rates": {"about": "By transition-state theory, at kT/h over the highest in free energy of the top and the two sides, with no tunnelling, diffusion or count of equivalent paths. Where two fragments meet, a constant is per site, and is to be multiplied by both coverages. The adsorbate's atoms vibrate harmonically on a rigid slab, with imaginary modes and those under 50 cm⁻¹ raised to that, which understates the entropy of what is loosely bound. They leave out the layer's own vibrations and the entropy of its arrangements. The products apart have no energy here, so no rise to them is counted.", "°C": [200, 300, 400], "forward": {"rev-vdW-DF2_zero_point_change_to_the_top_eV": -0.15, "rev-vdW-DF2_prefactor_over_the_top_at_300_°C_per_s": "6.1e+12", "log10_rate_constant_per_s": {"rev-vdW-DF2": [6.7, 7.8, 8.5], "r²SCAN+rVV10": [3.3, 5.0, 6.2], "optB88-vdW": [6.0, 7.2, 8.1], "RPBE": [4.2, 5.7, 6.8], "range": [3.4, 2.8, 2.3], "range_without_RPBE": [3.4, 2.8, 2.3]}}, "from_the_gas": {"about": "Of an ideal gas that is trapped at every collision, and then either leaves or takes this step, on 15 sites a nm². It assumes a free way to where the path begins, which may be a ready hole in the layer, so the real chance may be orders of magnitude lower.", "collisions_per_site_and_s_at_10_Pa": [5100.0, 4600.0, 4300.0], "log10_chance_per_collision_if_the_way_in_is_free": {"rev-vdW-DF2": [0.0, 0.0, -0.1], "r²SCAN+rVV10": [0.0, 0.0, 0.0], "optB88-vdW": [0.0, -0.2, -0.4], "RPBE": [-21.2, -18.1, -15.9], "range": [21.2, 18.1, 15.9], "range_without_RPBE": [0.0, 0.2, 0.4]}}}, "in_rev-vdW-DF2": {"apart": {"Mo(C6H6)2*": "C to 1 Mo (×4); C to 2 Mo (×2)"}, "along_the_path": {"before": {"eV_against_the_top_on_the_structures_mesh": -0.17, "parting_C24–H25_Å": 1.18, "bonded": "C to 2 Mo; H to 1 Mo (×2); C to 3 Mo"}, "top": {"eV_against_the_top_on_the_structures_mesh": 0.0, "parting_C24–H25_Å": 1.43, "bonded": "C to 2 Mo; H to 1 Mo (×2); C to 3 Mo"}, "after": {"eV_against_the_top_on_the_structures_mesh": -0.81, "parting_C24–H25_Å": 2.33, "bonded": "C to 2 Mo; H to 1 Mo; C to 3 Mo; H to 2 Mo"}}, "at_the_top": {"bonds_to_the_slab_Å": {"C22–Mo(s)": [2.29, 2.46], "H23–Mo(s)": [1.97], "C24–Mo(s)": [2.28, 2.43, 2.43], "H25–Mo(s)": [1.82]}, "own_bonds_Å": {"Mo1–C2": 2.27, "Mo1–C4": 2.3, "C2–C4": 1.42, "Mo1–C6": 2.25, "C4–C6": 1.42, "Mo1–C8": 2.23, "C6–C8": 1.44, "Mo1–C10": 2.31, "C8–C10": 1.43, "Mo1–C12": 2.29, "C2–C12": 1.44, "C10–C12": 1.41, "Mo1–C14": 2.25, "Mo1–C16": 2.29, "C14–C16": 1.42, "Mo1–C18": 2.29, "C16–C18": 1.43, "Mo1–C20": 2.23, "C18–C20": 1.42, "Mo1–C22": 2.41, "C20–C22": 1.47, "C22–H23": 1.16, "Mo1–C24": 2.41, "C14–C24": 1.48, "C22–C24": 1.53}, "bader_charge_e": -0.87, "bader_charges_e": {"Mo1": 1.07, "C2": -0.14, "C4": -0.1, "C6": -0.13, "C8": -0.14, "C10": -0.1, "C12": -0.13, "C14": -0.19, "C16": -0.1, "C18": -0.12, "C20": -0.15, "C22": -0.33, "C24": -0.51}, "work_function_eV": {"the_layer_alone": 3.08, "with_it": 2.97}, "wavenumbers_cm-1": "957i 33 55 66 70 83 120 132 188 212 293 344 350 356 362 370 389 398 445 457 526 556 575 600 604 608 639 738 763 768 794 804 813 817 831 872 879 883 899 937 956 962 973 981 993 1041 1081 1099 1113 1117 1124 1162 1244 1306 1315 1351 1365 1408 1413 1420 1432 1437 1469 1628 2316 2986 3032 3035 3043 3047 3051 3057 3059 3070 3078", "to_the_nearest_spectators_Å": ["C18–H(l) 2.29", "H11–H(l) 2.36", "H23–N(l) 2.42"], "structure_Å": "Mo1 0.00 0.00 3.80; C2 -2.21 -0.40 4.08; H3 -3.04 0.00 3.49; C4 -1.77 0.27 5.25; H5 -2.23 1.22 5.53; C6 -0.63 -0.19 5.95; H7 -0.25 0.38 6.81; C8 0.03 -1.39 5.54; H9 0.90 -1.77 6.10; C10 -0.52 -2.15 4.46; H11 -0.01 -3.06 4.14; C12 -1.59 -1.64 3.71; H13 -1.93 -2.16 2.80; C14 1.82 -0.28 2.52; H15 2.36 -1.23 2.37; C16 2.20 0.61 3.56; H17 3.02 0.33 4.21; C18 1.44 1.78 3.85; H19 1.70 2.37 4.73; C20 0.27 2.10 3.11; H21 -0.32 2.98 3.35; C22 0.01 1.39 1.84; H23 -1.12 1.21 1.74; C24 0.79 0.11 1.53; H25 0.19 -1.18 1.42; Mo(s) -1.46 1.94 -0.05; Mo(s) 1.22 1.93 -0.02; Mo(s) -0.47 -0.67 -0.21; Mo(s) 2.32 -0.61 -0.22; H(l) 2.65 2.81 2.21; H(l) -0.78 -4.20 2.22; N(l) -2.87 2.81 1.25"}}, "notes": ["In RPBE the reactant lies above the free molecule at this structure, so barriers and rates from that state mean little there."], "doubts": ["The barrier to getting through the layer from the gas has no estimate here, and may be what limits this step."], "run_times": ["a search for a fragment's layers with the learned potential PET-MAD (158 atoms): 1,638 s on 16 vCPUs (AMD EPYC).", "anneals by molecular dynamics, and relaxations with a learned potential, and not DFT (132 atoms): 91 s on one shared H100.", "relaxations with a learned potential, and not DFT (132 atoms): 2 s on one shared H100.", "rev-vdW-DF2 relaxation of a slab in our DFT code, 5 runs (132 atoms): 108 to 278 s each on 16 vCPUs (AMD EPYC, Intel Xeon).", "rev-vdW-DF2 single point on a slab in our DFT code, with a search for lower electronic states, 2 runs (132 atoms): 95 to 400 s each on 16 vCPUs (AMD EPYC).", "a search for a fragment's poses with the learned potential PET-MAD (125 atoms): 539 s on 16 vCPUs (AMD EPYC).", "a search for a step's saddles with the learned potential PET-MAD, 2 runs (125 to 157 atoms): 1,010 to 2,459 s each on 16 vCPUs (AMD EPYC).", "a search for a fragment's poses among spectators with the learned potential PET-MAD (157 atoms): 916 s on 16 vCPUs (Intel Xeon).", "rev-vdW-DF2 search for a saddle and its ends in our DFT code, with the learned potential PET-MAD choosing the steps (157 atoms): 4,795 s on 16 vCPUs (AMD EPYC).", "a run of our DFT code that needed more memory, 2 runs (132 to 157 atoms): 400 to 860 s each on 16 vCPUs (AMD EPYC, Intel Xeon).", "rev-vdW-DF2 single point on a slab in our DFT code, with a search for lower electronic states, 2 runs (132 to 157 atoms): 460 to 780 s each on 32 vCPUs (Intel Xeon).", "r²SCAN+rVV10 single point on a slab in our DFT code, with a search for lower electronic states, 2 runs (132 to 157 atoms): 609 to 630 s each on 16 vCPUs (AMD EPYC, Intel Xeon).", "optB88-vdW single point on a slab in our DFT code, with a search for lower electronic states, 2 runs (132 to 157 atoms): 175 to 213 s each on 16 vCPUs (AMD EPYC).", "RPBE single point on a slab in our DFT code, with a search for lower electronic states, 2 runs (132 to 157 atoms): 83 to 140 s each on 16 vCPUs (AMD EPYC).", "rev-vdW-DF2 force constants of an adsorbate by finite differences in our DFT code, 5 runs (157 atoms): 1,336 to 2,098 s each on 16 vCPUs (AMD EPYC)."]}